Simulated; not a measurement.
{"series": "A molecule parts over two of the surface's atoms (the etchant: Br₂; the proton's relay: none; the earlier steps: 1 × Br₂ on one cation; the atoms to which its halves are drawn: a cation and As)", "what_changes": "the surface and its site", "about": "These values are gathered from the members' own records, and the series may have further members that aren't given here. A pair of members is compared in the methods that have both. The methods disagree on it if two put it in opposite orders, each by more than any stated margin, and it's otherwise too close to tell if one is within that margin. Signs are counted likewise. A percentage is null where the mean size is within the margin. Agreement between methods doesn't show that they're right.", "quantities": [{"quantity": "the adsorption energy, in eV", "methods_and_checks": ["Plane-wave PAW DFT on slabs in VASP 6.6.1, with no zero-point terms. A learned potential proposed the structures, r²SCAN+rVV10 converged them, and any other method is a single point on those. This sort of step hasn't been checked against measurements. Where 17 saddles from the same search were set against experiments, mostly for small molecules on silicon and metals, r²SCAN+rVV10's energy from the gas was off by 0.38 eV on average (70% of their mean size), and too low in 16. These checks, and any counts of repeated searches, are from calculations in our DFT code, another code. The quickest 26 of 28 steps that were searched afresh in both codes had the same sort of outcome, though in one a search found only a part of the path. Their r²SCAN+rVV10 barriers and other energies differed by a mean 0.018 eV (under 2%), and by at most 0.05 eV but for two reaction energies (0.13 and 0.28 eV), whose searches probably found different products. The other 2 weren't compared. RPBE has no dispersion term, so can put a state that dispersion binds, as it does a large adsorbed molecule, far too high. The methods' agreement is therefore also counted without it."], "members": [{"member": "bare GaAs(110); Ga and As", "note": "Its own record lists a doubt. Its path starts with one bond already parted, for which no saddle was located. On its path the gas has already split at other atoms by the path's start, at -2.26 eV in r²SCAN+rVV10, and the way on to the named cation is uphill. In its path's product the new halogen also bridges to a second cation, Ga50.", "r²SCAN+rVV10": -0.83, "HSE06-D3(BJ)": -0.84, "rev-vdW-DF2": -0.87, "RPBE": -0.23}, {"member": "bare In₀.₅Ga₀.₅As(110); Ga and As", "note": "Its own record lists a doubt. Its path starts with one bond already parted, for which no saddle was located. On its path the gas has already split at other atoms by the path's start, at -2.34 eV in r²SCAN+rVV10, and the way on to the named cation is uphill. In its path's product the new halogen also bridges to a second cation, Ga56.", "r²SCAN+rVV10": -0.85, "HSE06-D3(BJ)": -0.84, "rev-vdW-DF2": -0.87, "RPBE": -0.27}, {"member": "bare In₀.₅Ga₀.₅As(110); In and As", "note": "Its own record lists a doubt. Its path starts with one bond already parted, for which no saddle was located. On its path the gas has already split at other atoms by the path's start, at -2.32 eV in r²SCAN+rVV10, and the way on to the named cation is uphill. In its path's product the new halogen also bridges to a second cation, In53. The gas is whole there, but already has a chemical bond to the surface.", "r²SCAN+rVV10": -0.82, "HSE06-D3(BJ)": -0.82, "rev-vdW-DF2": -0.86, "RPBE": -0.21}], "agreement": {"margin": 0.03, "all methods but RPBE": {"on_each_member's_sign": {"agree": 3, "disagree": 0}, "on_each_pair's_order": {"agree": 0, "disagree": 0, "too_close_to_tell": 3}}, "all methods": {"on_each_member's_sign": {"agree": 3, "disagree": 0}, "on_each_pair's_order": {"agree": 0, "disagree": 0, "too_close_to_tell": 3}}, "HSE06-D3(BJ) against r²SCAN+rVV10": {"on_each_member's_sign": {"agree": 3, "disagree": 0}, "on_each_pair's_order": {"agree": 0, "disagree": 0, "too_close_to_tell": 3}, "mean_difference": 0.0, "mean_absolute_difference_as_percent_of_the_mean_size": 0.8, "mean_absolute_difference_in_changes_between_members_as_percent_of_their_mean_size": null}, "rev-vdW-DF2 against r²SCAN+rVV10": {"on_each_member's_sign": {"agree": 3, "disagree": 0}, "on_each_pair's_order": {"agree": 0, "disagree": 0, "too_close_to_tell": 3}, "mean_difference": -0.0333, "mean_absolute_difference_as_percent_of_the_mean_size": 4.0, "mean_absolute_difference_in_changes_between_members_as_percent_of_their_mean_size": null}, "RPBE against r²SCAN+rVV10": {"on_each_member's_sign": {"agree": 3, "disagree": 0}, "on_each_pair's_order": {"agree": 0, "disagree": 0, "too_close_to_tell": 3}, "mean_difference": 0.597, "mean_absolute_difference_as_percent_of_the_mean_size": 71.6, "mean_absolute_difference_in_changes_between_members_as_percent_of_their_mean_size": null}}}, {"quantity": "the reaction energy, in eV", "methods_and_checks": ["Plane-wave PAW DFT on slabs in VASP 6.6.1, with no zero-point terms. A learned potential proposed the structures, r²SCAN+rVV10 converged them, and any other method is a single point on those. This sort of step hasn't been checked against measurements. Where 17 saddles from the same search were set against experiments, mostly for small molecules on silicon and metals, r²SCAN+rVV10's energy from the gas was off by 0.38 eV on average (70% of their mean size), and too low in 16. These checks, and any counts of repeated searches, are from calculations in our DFT code, another code. The quickest 26 of 28 steps that were searched afresh in both codes had the same sort of outcome, though in one a search found only a part of the path. Their r²SCAN+rVV10 barriers and other energies differed by a mean 0.018 eV (under 2%), and by at most 0.05 eV but for two reaction energies (0.13 and 0.28 eV), whose searches probably found different products. The other 2 weren't compared. RPBE has no dispersion term, so can put a state that dispersion binds, as it does a large adsorbed molecule, far too high. The methods' agreement is therefore also counted without it."], "members": [{"member": "bare GaAs(110); Ga and As", "note": "Its own record lists a doubt. On its path the gas has already split at other atoms by the path's start, at -2.26 eV in r²SCAN+rVV10, and the way on to the named cation is uphill. In its path's product the new halogen also bridges to a second cation, Ga50. Its path ends as *GaBr–Br + Br (on 1 As), where Br63 is shared with Ga50.", "r²SCAN+rVV10": -1.72, "HSE06-D3(BJ)": -1.71, "rev-vdW-DF2": -1.7, "RPBE": -0.85}, {"member": "bare In₀.₅Ga₀.₅As(110); Ga and As", "note": "Its own record lists a doubt. On its path the gas has already split at other atoms by the path's start, at -2.34 eV in r²SCAN+rVV10, and the way on to the named cation is uphill. In its path's product the new halogen also bridges to a second cation, Ga56. Its path ends as *GaBr–Br + Br (on 1 As), where Br63 is shared with Ga56.", "r²SCAN+rVV10": -2.1, "HSE06-D3(BJ)": -2.05, "rev-vdW-DF2": -2.02, "RPBE": -1.2}, {"member": "bare In₀.₅Ga₀.₅As(110); In and As", "note": "Its own record lists a doubt. On its path the gas has already split at other atoms by the path's start, at -2.32 eV in r²SCAN+rVV10, and the way on to the named cation is uphill. In its path's product the new halogen also bridges to a second cation, In53. Its path ends as *InBr–Br + Br (on 1 As), where Br63 is shared with In53.", "r²SCAN+rVV10": -1.97, "HSE06-D3(BJ)": -1.97, "rev-vdW-DF2": -1.88, "RPBE": -1.1}], "agreement": {"margin": 0.03, "all methods but RPBE": {"on_each_member's_sign": {"agree": 3, "disagree": 0}, "on_each_pair's_order": {"agree": 3, "disagree": 0}}, "all methods": {"on_each_member's_sign": {"agree": 3, "disagree": 0}, "on_each_pair's_order": {"agree": 3, "disagree": 0}}, "HSE06-D3(BJ) against r²SCAN+rVV10": {"on_each_member's_sign": {"agree": 3, "disagree": 0}, "on_each_pair's_order": {"agree": 3, "disagree": 0}, "mean_difference": 0.02, "mean_absolute_difference_as_percent_of_the_mean_size": 1.0, "mean_absolute_difference_in_changes_between_members_as_percent_of_their_mean_size": 13.2}, "rev-vdW-DF2 against r²SCAN+rVV10": {"on_each_member's_sign": {"agree": 3, "disagree": 0}, "on_each_pair's_order": {"agree": 3, "disagree": 0}, "mean_difference": 0.0633, "mean_absolute_difference_as_percent_of_the_mean_size": 3.3, "mean_absolute_difference_in_changes_between_members_as_percent_of_their_mean_size": 18.4}, "RPBE against r²SCAN+rVV10": {"on_each_member's_sign": {"agree": 3, "disagree": 0}, "on_each_pair's_order": {"agree": 3, "disagree": 0}, "mean_difference": 0.88, "mean_absolute_difference_as_percent_of_the_mean_size": 45.6, "mean_absolute_difference_in_changes_between_members_as_percent_of_their_mean_size": 7.9}}}]}